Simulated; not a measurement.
{"material": "amorphous SiO₂/largely crystalline HfO₂ with an oxide layer of 75% Sc and 25% C", "family": "dipole layers between amorphous silica and largely crystalline hafnia", "design": {"dopant": "Sc", "codopant": "C", "share": 25}, "added_cations_1e14_per_cm2": {"C": 1.81, "Sc": 5.44}, "method": "Learned potentials made this structure. NEP89 quenched the two films, and PET-MAD relaxed them, and then, with every mass set to 25 u, melted the middle of the stack at 5000 K, held it at 3200 K for 4.5 ps, cooled it to 1400 K in 9 ps and then to 100 K, and relaxed it. r²SCAN at 500 eV (PAW, Γ point, dipole correction) then relaxed it for up to 12 steps, towards 0.12 eV/Å. Atoms tagged 0 stayed where the potentials put them, and those tagged 2 moved as one body. The undoped stacks' and crystalline oxides' values were calculated beforehand in the DFT code, with the same PAW files. A threshold shift is the vacuum step of a blank, which is the same stack with a layer of HfO₂, less this stack's. In trials with C alone, no chain of bonds joined the silica to the hafnia in 12 of 16 cells. The shift of such a cell is that of two separate faces with the oxide between them, and not of a bonded gate stack. About half of the carbon was free CO₂.", "check_against_measurements": "This method missed its check: for six elements, differences between mean shifts were 0.32 V off, where 0.25 was allowed and predicting no change gives 0.44. That supports a large change's direction, and not its size. The other quantities are unchecked. No measured shift was compared for C. Measured with Sc alone, in other stacks: −0.05 V for a whole film of its oxide, with fixed charge taken out (Adachi et al., ECS Transactions 11(4), 157, 2007).", "limits": "There is no silicon channel, gate metal or fixed charge, and the layer was put at the interface by hand. The potentials have no explicit long-range electrostatics. PET-MAD's energies favour large dipoles more than r²SCAN's do, so it probably exaggerates differences between layers. The slab's free faces can set its gap. The melt's height is fixed by an assumed volume for each oxide, which the added thickness mostly repeats.", "note": "This is one small glass. Its step scatters from glass to glass by 0.6 to 1.2 V, depending on the layer, so only the mean of many is a prediction. A state's shares are as the DFT code divides it among the atoms, and another division would give other shares.", "zero_of_the_shifts": "The blank only adds HfO₂ to HfO₂, which should shift nothing, yet its vacuum step lies 0.26 ± 0.05 V from that of the stack with no layer, for an unknown cause. So the zero of these shifts is unsure by about that much, and those from the blank were mostly more negative than the measured ones. This layer's mean shift is negative from the blank and positive from the stack with no layer, so the calculation doesn't show which way it moves a threshold.", "threshold_shift_of_all_cells_V": {"mean": -0.112, "standard_error": 0.085, "cells": 128, "mean_from_the_stack_with_no_layer": 0.152}, "r2SCAN": {"vacuum_step_hafnia_less_silica_eV": -1.338, "slab_gap_eV": 4.013, "highest_filled_state_shares": {"Si": 0.03, "O": 0.94, "Hf": 0.0, "Sc": 0.01, "C": 0.01}, "lowest_empty_state_shares": {"Si": 0.01, "O": 0.37, "Hf": 0.47, "Sc": 0.15, "C": 0.01}, "threshold_shift_V": -0.058, "largest_force_left_eV_per_angstrom": 1.21, "dopants": {"C": {"effective_coordination_number": 2.87, "oxygen_bond_angstrom": 1.269, "share_of_its_oxygens_on_Si": 0.17, "share_of_its_oxygens_on_Hf": 0.33}, "Sc": {"effective_coordination_number": 4.62, "oxygen_bond_angstrom": 2.055, "share_of_its_oxygens_on_Si": 0.41, "share_of_its_oxygens_on_Hf": 0.52}}, "Si_O_Si_bridges": 42, "oxygens_on_one_Si": 12, "O_O_bonds": 0}, "structure_from_the_learned_potentials": {"cell_angstrom": [10.5, 10.5, 29.0], "elements": "Si O O Si O O O O O O O O O O Si O O O O Si O Si O Si O O O Si O O Si O Si Si O O O O O Si O O Si Si Si Si Si O O O O O O Si Si O O O Si Si Si Si O O O O O O Si Si O O O O Hf O O Hf Hf O O Hf O O O O O Hf Hf O O Hf Hf O O Hf O O O O O Hf O O O Hf Hf Hf O O Hf O O O Hf O O O O O O O O Hf O Hf Hf Hf Hf O O O O O O O O Hf Hf Hf Hf O O O O Sc Sc O O O O O Sc Sc O O Sc O O O O C Sc O C", "tags": "100111110011010010000000101011011001100100010100000110010011110011111001221221222221111112221121211121212221121212221122112211212111221212221111111111111111111111111", "positions_angstrom": [[6.023, 5.73, 9.856], [6.033, 1.217, 6.385], [3.886, 8.082, 8.701], [3.762, 5.712, 12.001], [1.032, 8.933, 12.112], [8.755, 3.766, 11.763], [10.214, 10.236, 10.1], [6.648, 4.344, 10.37], [4.447, 2.524, 8.112], [1.002, 2.716, 5.348], [0.761, 3.043, 11.285], [7.135, 1.805, 10.889], [8.086, 0.843, 8.071], [1.364, 7.986, 9.774], [3.244, 1.565, 8.642], [6.092, 9.52, 7.917], [2.929, 7.037, 12.476], [9.304, 9.105, 8.12], [6.905, 5.936, 6.114], [1.547, 9.244, 5.952], [5.449, 5.414, 8.364], [9.769, 4.477, 8.581], [0.288, 3.91, 7.481], [2.596, 6.413, 6.075], [2.953, 2.479, 12.642], [10.462, 9.365, 5.673], [7.765, 9.581, 10.276], [6.982, 0.121, 7.088], [3.677, 0.807, 14.63], [4.894, 6.147, 10.952], [2.14, 1.703, 5.963], [0.375, 2.51, 16.464], [7.854, 8.0, 10.865], [4.805, 9.402, 8.888], [7.857, 9.764, 6.019], [8.794, 3.275, 9.205], [6.794, 8.065, 17.21], [8.753, 5.523, 7.891], [1.642, 5.239, 5.477], [2.371, 3.053, 11.284], [5.622, 3.816, 6.213], [9.032, 7.354, 6.056], [8.516, 5.862, 6.327], [5.483, 4.973, 14.614], [4.952, 2.414, 6.561], [0.266, 8.767, 10.679], [9.152, 8.893, 6.485], [4.192, 6.049, 6.056], [2.104, 0.169, 5.411], [2.278, 7.878, 5.37], [9.487, 4.816, 5.466], [2.869, 2.079, 10.103], [9.47, 7.799, 10.9], [5.515, 5.344, 6.728], [2.284, 7.912, 8.452], [5.215, 9.575, 10.411], [2.138, 6.531, 7.63], [2.01, 1.713, 7.599], [8.828, 10.238, 9.164], [1.973, 8.149, 13.161], [10.303, 4.342, 11.457], [7.786, 3.205, 10.503], [3.814, 0.082, 8.479], [1.738, 9.137, 7.556], [10.383, 5.089, 9.983], [6.914, 5.288, 14.007], [7.116, 6.949, 9.873], [4.317, 4.996, 13.404], [7.003, 8.591, 13.825], [0.465, 4.179, 5.891], [3.65, 2.209, 5.614], [7.024, 10.146, 13.39], [7.374, 10.125, 23.585], [2.126, 3.114, 23.602], [6.966, 8.326, 19.274], [2.126, 10.118, 23.59], [4.569, 6.611, 23.652], [3.86, 3.893, 17.505], [5.998, 3.114, 22.111], [9.813, 3.118, 23.648], [7.373, 3.121, 23.579], [0.753, 10.119, 22.119], [9.815, 6.621, 23.642], [0.771, 5.16, 17.436], [9.447, 4.573, 19.174], [6.099, 10.21, 19.876], [1.065, 3.023, 19.996], [4.597, 0.022, 18.215], [7.358, 4.752, 19.3], [2.126, 6.621, 23.601], [4.569, 3.108, 23.646], [0.755, 3.12, 22.128], [1.026, 4.979, 19.43], [3.401, 1.937, 18.118], [10.138, 4.868, 21.833], [4.866, 7.793, 16.403], [2.162, 8.366, 21.639], [8.576, 9.969, 19.15], [3.843, 9.609, 16.614], [0.715, 10.16, 20.099], [7.41, 8.368, 21.634], [8.584, 7.197, 16.552], [10.136, 8.37, 21.827], [1.774, 8.747, 18.235], [2.165, 4.871, 21.646], [8.668, 8.369, 23.216], [3.418, 1.361, 23.224], [7.498, 1.23, 19.381], [5.022, 5.801, 15.926], [7.412, 4.876, 21.63], [1.875, 1.234, 19.518], [4.569, 10.111, 23.649], [0.874, 6.917, 19.96], [9.815, 10.119, 23.642], [8.665, 1.369, 23.213], [7.409, 1.369, 21.627], [2.668, 4.151, 15.713], [6.388, 6.471, 19.918], [10.137, 1.372, 21.829], [4.882, 1.362, 21.827], [8.172, 8.008, 14.796], [6.58, 3.031, 20.055], [4.887, 4.865, 21.836], [3.418, 8.361, 23.224], [6.245, 1.071, 17.685], [1.469, 5.82, 15.647], [8.665, 4.868, 23.216], [10.294, 8.696, 18.929], [5.999, 10.114, 22.116], [8.733, 7.403, 18.804], [8.285, 2.592, 18.025], [10.246, 8.317, 16.892], [2.162, 1.373, 21.639], [4.885, 8.362, 21.834], [8.398, 3.314, 15.432], [7.375, 6.62, 23.595], [5.781, 3.964, 17.857], [0.756, 6.619, 22.124], [6.004, 6.615, 22.121], [3.421, 4.862, 23.229], [9.5, 4.047, 17.081], [2.794, 7.107, 16.369], [2.994, 4.932, 18.827], [3.358, 10.335, 19.76], [7.904, 5.353, 17.295], [8.759, 4.635, 13.938], [6.81, 2.731, 16.568], [9.818, 5.606, 15.509], [5.323, 3.373, 15.148], [5.593, 8.224, 14.609], [4.286, 10.355, 12.706], [1.201, 7.529, 14.439], [2.958, 8.327, 19.694], [6.224, 0.187, 11.656], [4.766, 8.361, 18.634], [2.775, 9.37, 14.043], [1.764, 8.977, 16.233], [2.842, 4.626, 11.222], [1.028, 0.47, 15.824], [0.575, 0.878, 17.945], [0.011, 5.099, 12.859], [3.641, 10.393, 13.747], [3.49, 2.789, 14.39], [7.181, 7.863, 12.323], [0.655, 1.29, 16.707]]}, "structure_after_r2SCAN": {"cell_angstrom": [10.5, 10.5, 29.0], "elements": "Si O O Si O O O O O O O O O O Si O O O O Si O Si O Si O O O Si O O Si O Si Si O O O O O Si O O Si Si Si Si Si O O O O O O Si Si O O O Si Si Si Si O O O O O O Si Si O O O O Hf O O Hf Hf O O Hf O O O O O Hf Hf O O Hf Hf O O Hf O O O O O Hf O O O Hf Hf Hf O O Hf O O O Hf O O O O O O O O Hf O Hf Hf Hf Hf O O O O O O O O Hf Hf Hf Hf O O O O Sc Sc O O O O O Sc Sc O O Sc O O O O C Sc O C", "tags": "100111110011010010000000101011011001100100010100000110010011110011111001221221222221111112221121211121212221121212221122112211212111221212221111111111111111111111111", "positions_angstrom": [[6.095, 5.807, 9.797], [6.033, 1.217, 6.385], [3.886, 8.082, 8.701], [3.808, 5.836, 11.865], [1.109, 9.175, 11.977], [8.858, 3.914, 11.74], [10.259, 10.344, 10.008], [6.741, 4.457, 10.376], [4.447, 2.524, 8.112], [1.002, 2.716, 5.348], [0.818, 3.139, 11.189], [7.202, 1.913, 10.915], [8.086, 0.843, 8.071], [1.362, 8.004, 9.758], [3.244, 1.565, 8.642], [6.092, 9.52, 7.917], [2.942, 7.175, 12.237], [9.304, 9.105, 8.12], [6.905, 5.936, 6.114], [1.547, 9.244, 5.952], [5.449, 5.414, 8.364], [9.769, 4.477, 8.581], [0.288, 3.91, 7.481], [2.596, 6.413, 6.075], [2.848, 2.569, 12.719], [10.462, 9.365, 5.673], [7.814, 9.652, 10.226], [6.982, 0.121, 7.088], [4.122, 0.848, 14.367], [4.963, 6.27, 10.852], [2.14, 1.703, 5.963], [0.662, 2.843, 16.075], [7.902, 8.054, 10.733], [4.805, 9.402, 8.888], [7.857, 9.764, 6.019], [8.843, 3.279, 9.226], [7.095, 8.305, 16.938], [8.753, 5.523, 7.891], [1.642, 5.239, 5.477], [2.425, 3.1, 11.278], [5.622, 3.816, 6.213], [9.032, 7.354, 6.056], [8.516, 5.862, 6.327], [5.495, 5.057, 14.458], [4.952, 2.414, 6.561], [0.296, 8.882, 10.6], [9.152, 8.893, 6.485], [4.192, 6.049, 6.056], [2.104, 0.169, 5.411], [2.278, 7.878, 5.37], [9.487, 4.816, 5.466], [2.924, 2.073, 10.13], [9.519, 7.903, 10.854], [5.515, 5.344, 6.728], [2.284, 7.912, 8.452], [5.314, 9.503, 10.371], [2.138, 6.531, 7.63], [2.01, 1.713, 7.599], [8.868, 10.289, 9.117], [2.094, 8.353, 12.944], [10.41, 4.458, 11.377], [7.854, 3.305, 10.535], [3.814, 0.082, 8.479], [1.738, 9.137, 7.556], [10.424, 5.178, 9.906], [6.938, 5.334, 13.88], [7.191, 7.02, 9.708], [4.342, 5.254, 13.303], [7.118, 8.594, 13.622], [0.465, 4.179, 5.891], [3.65, 2.209, 5.614], [7.108, 10.149, 13.213], [7.776, 10.41, 23.256], [2.529, 3.399, 23.273], [7.3, 8.59, 18.974], [2.529, 10.403, 23.261], [4.972, 6.896, 23.322], [4.26, 4.254, 17.153], [6.401, 3.399, 21.782], [10.216, 3.403, 23.319], [7.776, 3.406, 23.249], [1.156, 10.404, 21.789], [10.218, 6.906, 23.313], [1.022, 5.485, 17.164], [9.778, 4.807, 18.898], [6.443, 10.481, 19.55], [1.462, 3.308, 19.659], [4.935, 0.297, 17.881], [7.706, 5.008, 19.02], [2.528, 6.906, 23.272], [4.972, 3.394, 23.317], [1.158, 3.405, 21.798], [1.391, 5.268, 19.116], [3.768, 2.186, 17.726], [10.541, 5.154, 21.504], [5.086, 7.941, 16.252], [2.565, 8.651, 21.309], [8.938, 10.272, 18.842], [4.186, 9.79, 16.347], [1.084, 10.476, 19.758], [7.813, 8.653, 21.304], [8.908, 7.474, 16.307], [10.539, 8.655, 21.498], [2.086, 9.056, 17.909], [2.568, 5.156, 21.316], [9.071, 8.654, 22.886], [3.82, 1.646, 22.894], [7.847, 1.495, 19.057], [5.114, 5.86, 15.846], [7.814, 5.161, 21.3], [2.26, 1.522, 19.172], [4.972, 10.396, 23.32], [1.268, 7.209, 19.643], [10.218, 10.404, 23.312], [9.068, 1.654, 22.883], [7.812, 1.654, 21.298], [2.836, 4.37, 15.517], [6.743, 6.744, 19.613], [10.54, 1.657, 21.499], [5.285, 1.647, 21.498], [8.367, 8.045, 14.5], [6.935, 3.283, 19.751], [5.29, 5.15, 21.507], [3.82, 8.646, 22.895], [6.609, 1.289, 17.351], [1.709, 6.038, 15.357], [9.068, 5.154, 22.886], [10.622, 9.018, 18.619], [6.402, 10.4, 21.787], [9.089, 7.7, 18.527], [8.602, 2.855, 17.716], [10.511, 8.721, 16.58], [2.564, 1.659, 21.31], [5.288, 8.648, 21.504], [8.664, 3.579, 15.176], [7.778, 6.905, 23.266], [6.171, 4.193, 17.592], [1.159, 6.904, 21.795], [6.407, 6.9, 21.792], [3.824, 5.147, 22.9], [9.779, 4.329, 16.819], [3.023, 7.359, 16.076], [3.335, 5.273, 18.472], [3.71, 10.611, 19.427], [8.216, 5.655, 17.052], [8.882, 4.963, 13.772], [7.089, 2.949, 16.265], [10.062, 5.875, 15.272], [5.311, 3.475, 15.042], [5.752, 8.193, 14.424], [4.323, 10.564, 12.338], [1.343, 7.791, 14.248], [3.269, 8.593, 19.371], [6.308, 0.239, 11.52], [5.073, 8.568, 18.375], [2.986, 9.538, 13.782], [2.053, 9.219, 15.935], [2.962, 4.649, 11.145], [1.742, 0.979, 15.473], [0.962, 1.206, 17.544], [0.184, 5.285, 12.717], [3.863, 10.534, 13.458], [3.35, 2.66, 14.496], [7.214, 7.822, 12.162], [1.104, 1.686, 16.354]]}, "run_times": ["melt and quench of 2 cells with the learned potential PET-MAD, 64 runs (165 atoms): 2,082 to 5,912 s each on 4 vCPUs (AMD EPYC, Intel Xeon).", "r²SCAN relaxation, 128 runs (165 atoms): 123 to 1,053 s each on 16 vCPUs (AMD EPYC, Intel Xeon).", "HSE06 single point, 4 runs (165 atoms): 531 to 640 s each on 16 vCPUs (AMD EPYC, Intel Xeon)."]}